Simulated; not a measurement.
{"formula": "ScPd", "space_group": "Pm-3m", "property": "relaxed structure and ground state", "method": {"name": "PBEsol", "program": "dft", "in_general": "The crystal is relaxed with density functional theory in a plane-wave PAW code, using PBEsol, a GGA functional, with spin. DFT starts from a learned potential's guess (PET-MAD or PET-OMat) where that lies near the starting structure, and from the starting structure too where the guess goes far. A few collinear magnetic orders are tried wherever a moment survives, and the relaxation keeps the starting symmetry unless such an order lowers it. All this is at 0 K, for perfectly ordered crystals, without zero-point energy, spin–orbit coupling, a Hubbard U or long-range dispersion forces."}, "values": {"volume_Å3_per_atom": 17.42, "density_g_per_cm3": 7.21, "formation_energy_eV_per_atom": -0.899, "band_gap_eV": 0.0, "magnetic_order": "none"}, "structure": {"cell": {"a": 3.266}, "sites": [["Sc", "1a", 0, 0, 0], ["Pd", "1b", 0.5, 0.5, 0.5]], "relaxed_in": "PBEsol", "starting_structure": "a measured one from the Crystallography Open Database", "before_relaxation": {"space_group": "Pm-3m", "cell": {"a": 3.283}, "sites": [["Sc", "1a", 0, 0, 0], ["Pd", "1b", 0.5, 0.5, 0.5]]}}, "measured": ["Measured at an unlisted temperature: a = 3.283 Å (Transactions of the Metallurgical Society of AIME 224, 1082, 1962; COD 1523179). The relaxed volume is 1.6% smaller."], "notes_on_the_results": {"notes": ["Relaxed ScPd: space group Pm-3m, 2 atoms in the primitive cell, 17.42 Å³ per atom, 7.21 g/cm³", "Neighbours: Sc has 8 Pd at 2.83 Å and 6 Sc at 3.27 Å. Pd has 8 Sc at 2.83 Å and 6 Pd at 3.27 Å.", "Formation energy: −0.899 eV per atom, from hcp Sc (space group P6_3/mmc) and fcc Pd (space group Fm-3m).", "Magnetism: no moments. No lower state came from starting with parallel or opposed spins.", "Band gap (PBEsol): none, so it is a metal. The density of states at the Fermi level, averaged over about 0.1 eV, is 0.67 per eV per atom."]}, "run_times": {"this_calculation": ["PBEsol single point, 9 runs: from 1 s (2 atoms, 256 k-points, spin-polarised) to 7 s (4 atoms, 1,024 k-points, spin-polarised, light settings) on 4 vCPUs (AMD EPYC), summing to 23 s.", "PBEsol relaxation, 2 runs (2 atoms): 5 s (2,916 k-points, 5 steps) and 6 s (6,912 k-points, 4 steps) on 4 vCPUs (AMD EPYC).", "PBEsol single point with band energies (2 atoms, 1,372 k-points, bands at 204 k-points): 2 s on 4 vCPUs (AMD EPYC).", "Together these used 2.4 vCPU-minutes."]}}